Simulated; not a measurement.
{"formula": "YAu8Zn4", "space_group": "I4/mmm", "property": "Mössbauer parameters", "of": {"nucleus": "197Au"}, "method": {"name": "r²SCAN", "program": "dft", "known_error": "Those of linear gold(I) were 11 to 38% too small, and those of square-planar gold(III) up to 1.9 mm/s off, most of all where the measured one is near zero."}, "notes": ["Spin–orbit coupling is left out, which can move the gradients at and beside Au. In our tests it moved some heavy elements' by next to nothing, and Bi's in Bi₂Se₃ by over half."], "caution": "Some of these results are doubtful; see the notes after them.", "values": {"sites": {"Au1": {"isomer_shift_mm_per_s": null, "quadrupole_splitting_mm_per_s": 1.06, "Vzz_1e21_V_per_m2": 10.0, "asymmetry": 0.01, "Vzz_axis": "at right angles to c (towards a neighbouring Y)"}, "Au2": {"isomer_shift_mm_per_s": null, "quadrupole_splitting_mm_per_s": -0.84, "Vzz_1e21_V_per_m2": -7.45, "asymmetry": 0.6, "Vzz_axis": "at right angles to c"}}}, "structure": {"cell": {"a": 9.179, "c": 5.359}, "sites": [["Y", "2a", 0, 0, 0], ["Au", "8i", 0.3314, 0, 0], ["Au", "8j", 0.2827, 0.5, 0], ["Zn", "8f", 0.25, 0.25, 0.25]], "relaxed_in": "r²SCAN", "starting_structure": "a calculated one from the Alexandria database"}, "ground_state": {"method": "r²SCAN", "program": "dft", "energy_above_hull_meV_per_atom": 1, "magnetic_order": "none"}, "notes_on_the_results": {"notes": ["The parameters are for atoms at rest. Velocities are for the γ ray of 77.3 keV. The splitting has the sign of eQVzz, for the ground level's tabulated quadrupole moment Q of +547 mb (Stone, IAEA, INDC(NDS)-0833, 2021). A site's number counts its element's sites in the structure's order.", "At Au1 the isomer shift comes out as +2.03 mm/s.", "At Au1, a coarser mesh of k-points changes the quadrupole splitting by 0.06 mm/s.", "At Au2 the isomer shift comes out as +1.75 mm/s.", "At Au2, a coarser mesh of k-points changes the quadrupole splitting by 0.08 mm/s.", "By Löwdin's projections in the DFT code, Au1's d orbitals hold 9.77 electrons, and dxy + dx²−y² − (dxz + dyz)/2 − dz² is +0.02, with z along the axis of Vzz; Au2's d orbitals hold 9.75 electrons, and dxy + dx²−y² − (dxz + dyz)/2 − dz² is +0.02, with z along the axis of Vzz. These counts move charge from anions to cations, so they compare only between sites with like neighbours, and to about 0.03 electron. A positive imbalance makes Vzz more positive, but uneven p orbitals, which aren't counted, often outweigh it.", "The isomer shift is against a source in Pt, from the density at the nucleus by a straight line that is fitted to the measured shifts of 12 sites. It misses those by nearly a fifth of their range, so the shift isn't given as a value."]}, "run_times": {"this_property": ["r²SCAN single point with electric field gradients (13 atoms, 864 k-points): 79 s on 4 vCPUs (Intel Xeon).", "r²SCAN single point with electric field gradients on a coarser k-mesh as a check (13 atoms, 384 k-points): 35 s on 4 vCPUs (Intel Xeon).", "r²SCAN single point (13 atoms, 384 k-points): 43 s on 4 vCPUs (AMD EPYC).", "Together these used 10 vCPU-minutes."]}}